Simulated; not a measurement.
{"formula": "Zn3Mn2Ta6O20", "space_group": "P1", "property": "magnetic ground state among collinear orders", "method": {"name": "r²SCAN+U (U = 1.7 eV on Mn)", "program": "dft", "known_error": "On oxides and halides with a U in our tests, it told rightly whether a magnet has a net moment or is an antiferromagnet in 158 of 184, missed measured ordered moments by 0.3 μB on average, and gave an order to 10 of 11 that really have none. Its competing phases and elements may have used any of our builds. Put on one zero, their energies agreed within 0.13 meV per atom in nine of ten, but about one magnetic run in fifty ended in another state."}, "notes": ["The moments are spins alone, and a site's is that within a sphere whose radius is about 0.4 of its atom's shortest bond.", "A label such as Mn1 counts that element's sites, in the structure's order.", "The values with spin–orbit coupling rest on a further run, with no atom moved and the spins started along c. All the others leave it out.", "In our tests on oxides of divalent Mn or Ni, the gap in r²SCAN with a U was mostly too narrow, by up to 1.8 eV."], "caution": "Some of these results are doubtful; see the notes after them.", "structure": {"cell": {"a": 7.141, "b": 7.206, "c": 7.654, "alpha": 75.65, "beta": 76.04, "gamma": 85.97}, "sites": [["Zn", "1a", 0, 0, 0], ["Zn", "1a", 0.2492, 0.7623, 0.7528], ["Zn", "1a", 0.7118, 0.2996, 0.7733], ["Mn", "1a", 0.1231, 0.6484, 0.246], ["Mn", "1a", 0.5971, 0.1736, 0.2454], ["Ta", "1a", 0.0724, 0.131, 0.3859], ["Ta", "1a", 0.2538, 0.3216, 0.6322], ["Ta", "1a", 0.4363, 0.9669, 0.0034], ["Ta", "1a", 0.5779, 0.6194, 0.3914], ["Ta", "1a", 0.7721, 0.8178, 0.6222], ["Ta", "1a", 0.9139, 0.4864, 0.0053], ["O", "1a", 0.0457, 0.8799, 0.5973], ["O", "1a", 0.0541, 0.371, 0.2066], ["O", "1a", 0.1551, 0.482, 0.8056], ["O", "1a", 0.1653, 0.9814, 0.1994], ["O", "1a", 0.2568, 0.0838, 0.8165], ["O", "1a", 0.3007, 0.5655, 0.426], ["O", "1a", 0.3247, 0.1761, 0.4256], ["O", "1a", 0.3334, 0.7333, 0.9899], ["O", "1a", 0.485, 0.2229, 1.0012], ["O", "1a", 0.5109, 0.7732, 0.5891], ["O", "1a", 0.5372, 0.3761, 0.5964], ["O", "1a", 0.5547, 0.8615, 0.2101], ["O", "1a", 0.6627, 0.9674, 0.802], ["O", "1a", 0.675, 0.4723, 0.2071], ["O", "1a", 0.7759, 0.5745, 0.8033], ["O", "1a", 0.8012, 0.0619, 0.4176], ["O", "1a", 0.8352, 0.6708, 0.4194], ["O", "1a", 0.8537, 0.2237, 1.0002], ["O", "1a", 0.9602, 0.74, 0.013], ["O", "1a", 0.9974, 0.2764, 0.5966]], "relaxed_in": "r²SCAN+U (U = 1.7 eV on Mn)", "starting_structure": "a calculated one from the Materials Project"}, "values": {"magnetic_order": "ferrimagnetic", "kind_of_order_is_decided_in_this_method": true, "net_moment_μB_per_formula_unit": 0.0, "site_moments_μB": {"Mn1": 4.12, "Mn2": -4.18}, "with_spin_orbit": {"sizes_of_spin_moments_μB": {"Mn": 4.14}}, "without_it_on_the_same_k_points": {"sizes_of_spin_moments_μB": {"Mn": 4.15}}, "list_of_orders": [{"order": "spins opposed in none of the Mn1–Mn2 pairs at 4.64 Å, none at 5.14 Å, all at 5.25 Å and none of the Mn1–Mn1 pairs at 7.65 Å", "energy_meV_per_magnetic_atom": -1.4}, {"order": "spins opposed in none of the Mn1–Mn2 pairs at 4.64 Å, none at 5.14 Å, all at 5.25 Å and all of the Mn1–Mn1 pairs at 7.65 Å", "energy_meV_per_magnetic_atom": -1.4}, {"order": "spins opposed in none of the Mn1–Mn2 pairs at 4.64 Å, all at 5.14 Å, half at 5.25 Å and all of the Mn1–Mn1 pairs at 7.65 Å", "energy_meV_per_magnetic_atom": -1.0}, {"order": "spins opposed in all of the Mn1–Mn2 pairs at 4.64 Å, all at 5.14 Å, none at 5.25 Å and all of the Mn1–Mn1 pairs at 7.65 Å", "energy_meV_per_magnetic_atom": -1.0}, {"order": "the ground state's order (spins opposed in all of the Mn1–Mn2 pairs at 4.64 Å, all at 5.14 Å, all at 5.25 Å and none of the Mn1–Mn1 pairs at 7.65 Å)", "energy_meV_per_magnetic_atom": -0.7}, {"order": "parallel spins", "energy_meV_per_magnetic_atom": 0}]}, "ground_state": {"method": "r²SCAN+U", "program": "dft", "energy_above_hull_meV_per_atom": 52}, "notes_on_the_results": {"notes": ["By their coarse meshes of k-points, the list's energies can be several meV off.", "Its opposed Mn moments are equal, as in an antiferromagnet, and it counts as ferrimagnetic only because no symmetry relates their sites. Spins are opposed in all of the Mn1–Mn2 pairs at 4.64 Å and in all at 5.14 Å.", "No state is clearly lower than this one, of those found from 16 collinear starts. The list's distances and energies, per Mn, are from rougher runs with fewer k-points, on the structure relaxed from parallel spins. With the full k-points, and relaxed only where that promised a gain, this state lies 0.8 meV per Mn below parallel spins. Relaxing this order promised next to no gain, so its structure is the one to which the parallel start relaxed. The list leaves out further states, from −1.0 up."]}}